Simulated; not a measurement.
{"formula": "Cs2PtO2", "space_group": "I4/mmm", "property": "effective masses", "method": {"name": "r²SCAN+rVV10 without spin–orbit coupling or phonons, as the bare bands' conductivity masses, averaged over each edge's carriers at 300 K", "program": "The DFT code and BoltzTraP2 26.3.1"}, "notes": ["A carrier's mass is the harmonic mean over directions.", "The distance to the next band is the least at one k-point, among the states within 0.1 eV of the edge.", "The masses are averaged over magnetic domains.", "Spin–orbit coupling on its heavy atoms can change the masses markedly.", "The moments are held in their order, which a real crystal may have lost at 300 K. Another order, even of nearly the same energy, can halve or double a heavy mass.", "Values are capped at 50 mₑ. A heavier mass is only rough, and the interpolation's noise can make it far too light.", "The remaining notes are on the crystal's structure and ground state.", "Without a U, the gap in r²SCAN+rVV10 of a compound with moments on an open d shell can be several times too narrow.", "With spin–orbit coupling a gap in r²SCAN+rVV10 is usually too narrow, so it needn't be nearer the real one than the gap without.", "The magnetic orders were compared without spin–orbit coupling, which is strong on Pt, and can change which is lowest.", "r²SCAN+rVV10 can choose the wrong magnetic order, or give one to a crystal that really has none."], "caution": "Some of these results are doubtful; see the notes after them.", "values": {"electron_mass_mₑ": 44, "electron_masses_by_direction_mₑ": {"in the ab plane": 46, "along c": 41}, "electron_density_of_states_mass_mₑ": 27, "effective_density_of_conduction_states_at_300_K_per_cm3": 3.5e+21, "distance_to_the_next_conduction_band_of_its_spin_eV": 0.0, "hole_mass_mₑ": "over 50", "hole_masses_by_direction_mₑ": {"in the ab plane": "over 50", "along c": "over 50"}, "hole_density_of_states_mass_mₑ": 48, "effective_density_of_valence_states_at_300_K_per_cm3": 8.3e+21, "distance_to_the_next_valence_band_of_its_spin_eV": 0.0}, "structure": {"cell": {"a": 4.414, "c": 13.782}, "sites": [["Cs", "4e", 0, 0, 0.3524], ["Pt", "2a", 0, 0, 0], ["O", "4e", 0, 0, 0.1336]], "relaxed_in": "r²SCAN+rVV10", "starting_structure": "a calculated one, made by putting other elements into a structure from the Materials Project or the Crystallography Open Database and relaxing it with the learned potential PET-OMat"}, "ground_state": {"method": "r²SCAN+rVV10", "program": "dft", "energy_above_hull_meV_per_atom": 0, "magnetic_order": "antiferromagnetic"}, "notes_on_the_results": {"notes": ["Holes: 240 mₑ in the ab plane and 1200 along c, with a harmonic mean of 330. Their density-of-states mass, with all bands and valleys, is 48.0 mₑ. At the edge's own wavevector, the next band of its spin lies 0.03 eV lower. Among the states within 0.1 eV of the edge, that vertical distance falls to zero.", "The gap of these bands, 1.60 eV, is well under HSE06's, 2.94, so their edges may be other states than the real ones, or have other shapes.", "The magnetic cell is twice as large as the crystal's primitive cell. That folds the bands, so the next band can be the same one, brought from another wavevector."], "on_the_method": {"known_error": "We have no test on magnets or on bands as narrow as its electrons' and holes', whose masses depend strongly on the functional, and whose real carriers often hop as small polarons."}}, "run_times": {"this_property": ["r²SCAN+rVV10 single point with band energies, 5 runs (10 atoms, 144 k-points, spin-polarised): from 10 s (bands at 1 k-point) to 39 s (bands at 320 k-points) on 16 vCPUs (Intel Xeon), summing to 2.1 min.", "BoltzTraP2, band interpolation and Boltzmann transport (10 atoms, 8 bands, 98 irreducible k-points): 4 s on 4 vCPUs (Intel Xeon).", "Together these used 34 vCPU-minutes."]}}